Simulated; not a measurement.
{"formula": "BaPd4In6", "space_group": "I-42m", "property": "orbital make-up of the electronic states", "method": {"name": "r²SCAN, with Löwdin's projections of the states", "program": "our DFT code", "known_error": "In our tests on 61 crystals, our DFT code and VASP agreed within 0.05 eV on a centre and 1 point on a share nine times in ten, but another choice of orbitals often changes a share by 10 to 60% of itself, and typically moves a centre by 0.1 eV, or by 0.3 for an early metal's d and 0.7 for a metal's p."}, "notes": ["Our DFT code projects the states on free atoms' orbitals, made orthogonal by Löwdin's method, and our own script averages over energy, so counts and shares are approximate.", "A shell's centre is the mean energy of the middle 80% of its filled states, over all its element's atoms, and its marks are the means around their 10% and 90% points. Its count includes its share of the bonds, so a formally empty shell has one too.", "Energies are from the Fermi level, and states are counted down to −12 eV, or −17 for Ba 5p, In 5s and In 5p. A shell may have gaps between its marks, so its centre is a mean and needn't be a level. Weight in a distant band can pull a mark far out, and the centre too.", "Densities of states are of both spins, and are converged to about 5%, except beside narrow peaks and in dips. Those at the Fermi level are averaged over about 0.1 eV, so beside a steep edge they take in its tail.", "The rest of the states lies in shells that aren't named, such as most elements' outer s, or in no orbital, as between the atoms. Most metals' empty p shells aren't projected on, so their neighbours' counts and shares take in part of that weight.", "The empty d shell of Ba is projected on for the shares, and not for the counts.", "The d shell of Ba is wide enough to take in part of the neighbours' states, so its weight at the Fermi level can be too high.", "These states are calculated without spin–orbit coupling, which would split Ba 5p and In 5p."], "caution": "The crystal's structure or ground state is in some doubt; see the notes after the results.", "structure": {"cell": {"a": 7.107, "c": 10.021}, "sites": [["Ba", "2a", 0, 0, 0], ["Pd", "8i", 0.1693, 0.1693, 0.4194], ["In", "4c", 0, 0.5, 0], ["In", "8i", 0.1806, 0.1806, 0.7001]], "relaxed_in": "r²SCAN", "starting_structure": "a calculated one from the Alexandria database"}, "values": {"filled_shells": {"Ba 5p": {"electrons_per_atom": 5.9, "centre_eV": -13.54, "lower_mark_eV": -13.7, "upper_mark_eV": -12.6}, "Pd 4d": {"electrons_per_atom": 9.3, "centre_eV": -3.15, "lower_mark_eV": -4.6, "upper_mark_eV": -2.1}, "In 5s": {"electrons_per_atom": 1.3, "centre_eV": -5.28, "lower_mark_eV": -7.6, "upper_mark_eV": -1.5}, "In 5p": {"electrons_per_atom": 2.0, "centre_eV": -2.68, "lower_mark_eV": -6.6, "upper_mark_eV": -0.3}}, "states_at_the_fermi_level_per_eV_per_atom": 0.56, "mean_states_per_eV_per_atom_in_ranges_from_the_fermi_level": {"−1.5 to 0 eV": 0.43, "−0.3 to 0 eV": 0.56, "0 to 0.3 eV": 0.4, "0 to 1.5 eV": 0.33}, "shares_at_the_fermi_level_percent": {"In 5p": 62, "Pd 4d": 14, "Ba 5d": 12, "In 5s": 7, "the rest": 6}, "states_at_the_fermi_level_per_eV_per_atom_of_its_element": {"Ba 5d": 0.71, "Pd 4d": 0.21, "In 5s": 0.068, "In 5p": 0.64}}, "ground_state": {"method": "r²SCAN", "program": "our DFT code", "energy_above_hull_meV_per_atom": 40, "magnetic_order": "none"}, "notes_on_the_results": {"notes": ["Within 1.5 eV of the Fermi level the density of states, per eV and atom and averaged over about 0.1 eV, is highest (0.60) at −0.10 eV. It stays above half of that from −1.63 to +0.23 eV, which reaches beyond those 1.5 eV. Within 1.5 eV of the Fermi level it is lowest (0.21) at +0.45 eV.", "The remaining notes are on the crystal's structure and ground state.", "Another structure of this formula, one from Alexandria in space group P-6m2, lies 37 meV per atom below the crystal."]}, "run_times": {"this_property": ["Our DFT code, r²SCAN single point with density of states, 2 runs (11 atoms, 7×7×7 k-mesh, 13×13×13 k-mesh for the density of states): 78 s to 2.4 min each on 16 vCPUs (Intel Xeon).", "Of these, the runs added for the analysis of the shells (methods run: r²SCAN) used 38 vCPU-minutes.", "Of these, the runs added for the analysis of the Fermi level (methods run: r²SCAN) used 21 vCPU-minutes.", "A calculation may also rest on runs that weren't added for it."]}}